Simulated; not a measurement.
{"formula": "KCo2Se2", "space_group": "I4/mmm", "property": "band gap", "method": {"name": "HSE06, without phonons or spin–orbit coupling", "program": "The DFT code for HSE06 without symmetry, with its own PAW data, and the DFT code for the rest", "known_error": "In our tests on 44 magnetic insulators of 3d metals, HSE06 missed the measured gap, mostly an edge of absorption, by 0.7 eV on average, and was usually too wide."}, "notes": ["Whether the gap is direct is judged in the zone of the magnetic cell, which is 4 times as large as the crystal's primitive cell and folds its bands.", "HSE06 can open a false gap in a magnetic chalcogenide, pnictide or intermetallic compound of V, Cr, Fe, Co or Ni that is really a metal, or make a real gap far too wide: in one of our tests three times the measured one.", "The remaining notes are on the crystal's structure and ground state.", "r²SCAN's large moments can open a gap in a chalcogenide or pnictide of Fe, Co or Ni that is really a metal, as FeSe is, though a real gap may also be over twice as wide.", "r²SCAN can choose the wrong magnetic order, or give one to a crystal that really has none.", "r²SCAN puts the magnetic metals Cr, Fe and Co too low in energy beside many of their compounds, so this crystal's energy above the hull may be too high."], "caution": "The crystal's structure or ground state is in some doubt; see the notes after the results.", "structure": {"cell": {"a": 3.817, "c": 14.336}, "sites": [["K", "2a", 0, 0, 0], ["Co", "4d", 0, 0.5, 0.25], ["Se", "4e", 0, 0, 0.3561]], "relaxed_in": "r²SCAN", "starting_structure": "a calculated one from the Materials Project"}, "values": {"band_gap_eV": 1.41, "gap_type": "direct", "least_direct_gap_eV": 1.41}, "ground_state": {"method": "r²SCAN", "program": "dft", "energy_above_hull_meV_per_atom": 45, "band_gap_eV": 0.47, "magnetic_order": "antiferromagnetic", "kind_of_order_is_decided_in_this_method": false}, "notes_on_the_results": {"notes": ["HSE06 was run without symmetry, from five starts, in each of which it was first converged with the atoms moved at random by about 0.03 Å in each coordinate.", "Four of them reached the state that is given.", "That state lies 6.2 meV per atom below the one that HSE06 reaches from the usual start, with symmetry, on the same structure.", "Another start ended 0.57 meV per atom above the given state, with a gap on the k-mesh that is 0.14 eV narrower.", "Further starts, or a larger cell, might reach a lower state.", "The structure wasn't relaxed in HSE06's state, and any distortion would change the gap.", "If that state has less symmetry than the structure, an edge may lie at only some of the k-points that the structure makes equivalent.", "The remaining notes are on the crystal's structure and ground state.", "In its magnetic order, a distortion strains the crystal by up to 0.4% and shifts atoms by up to 0.09 Å, which is averaged out in the structure that is given."]}, "run_times": {"this_property": ["HSE06 single point with band energies (20 atoms, 24 k-points, bands at 2 k-points, spin-polarised): 3.1 min on 16 vCPUs (AMD EPYC).", "HSE06 single point with band energies (20 atoms, 24 k-points, spin-polarised, from the usual start, bands at 2 k-points): 2.6 min on 16 vCPUs (Intel Xeon).", "HSE06 search for a lower state (20 atoms, 24 k-points, spin-polarised, without symmetry, with all 5 starts and their SCFs on moved atoms, bands at 2 k-points): 2.5 h on 16 vCPUs (Intel Xeon).", "Together these used 42 vCPU-hours."]}}